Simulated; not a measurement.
{"formula": "Ti2AlN", "space_group": "R3m", "property": "vacancy", "of": {"defect": "Ti vacancy", "site": ["Ti", "3a", 0, 0, 0.2196], "charge": 0}, "method": {"name": "r²SCAN supercell, relaxed in a fixed cell", "program": "dft", "known_error": "In 25 pure metals the vacancy's energy was 0.3 eV from the measured one on average and up to 1.1 eV off; no alloy or metallic compound was checked, and of magnetic compounds only two oxides, whose O vacancies were 0.3 and 0.9 eV too high."}, "notes": ["It is in a supercell of 64 atoms that repeats every 9.7 Å.", "In the compound the chemical potential of Ti is at most its element's, and wherever it is lower, the vacancy costs less by as much.", "An element's sites are numbered in the order in which the structure lists them."], "caution": "The crystal's structure or ground state is in some doubt; see the notes after the results.", "values": {"formation_energy_with_its_atom_put_in_its_element_eV": 3.54, "the_same_with_no_atom_moved_eV": 3.9, "element_as": "ω-Ti (space group P6/mmm, lower in r²SCAN than its usual form)", "change_of_net_moment_muB": 0.0}, "structure": {"cell": {"a": 2.968, "c": 20.575}, "sites": [["Ti", "3a", 0, 0, 0], ["Ti", "3a", 0, 0, 0.2196], ["Al", "3a", 0, 0, 0.4425], ["N", "3a", 0, 0, 0.6105]], "relaxed_in": "r²SCAN", "starting_structure": "a calculated one from the Alexandria database"}, "ground_state": {"method": "r²SCAN", "program": "dft", "energy_above_hull_meV_per_atom": 25, "magnetic_order": "none"}, "notes_on_the_results": {"notes": ["Of the sites that DFT relaxed, the cheapest is Ti2.", "Relaxing moves the nearest atoms: 3 N by 0.06 Å outwards.", "A learned potential (PET-OMat) gave DFT its first guesses, and found no other low minimum by pushing the atoms around this vacancy. Also relaxed: Ti1, 0.26 eV higher (its largest move is Ti's 0.08 Å). That comparison is only on the relaxation's coarser k-points.", "The remaining notes are on the crystal's structure and ground state.", "The crystal lies 25 meV per atom above another structure of this formula, one from the Materials Project in space group P6_3/mmc."]}, "run_times": {"this_property": ["The learned potential PET-OMat, relaxations of a supercell with a vacancy (63 atoms, 2 defect positions): 34 s on 16 vCPUs (Intel Xeon).", "r²SCAN relaxation in a fixed cell, 3 runs (3×3×3 k-mesh): from 32 s (63 atoms, 5 steps) to 42 s (64 atoms, 4 steps) on 16 vCPUs (AMD EPYC), summing to 1.8 min.", "r²SCAN single point, 8 runs: from 18 s (4 atoms, 2,800 k-points) to 77 s (63 atoms, 175 k-points) on 16 vCPUs (AMD EPYC), summing to 4.7 min.", "r²SCAN single point (4 atoms, 432 k-points): 6 s on 4 vCPUs (AMD EPYC).", "Together these used 1.9 vCPU-hours.", "Its runs, timed or not, include those on the perfect crystal, but not any shared ones behind its element's energy."]}}